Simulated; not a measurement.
{"material": "amorphous SiO₂/largely crystalline HfO₂ with an oxide layer of 50% Ca and 50% Dy", "family": "dipole layers between amorphous silica and largely crystalline hafnia", "design": {"dopant": "Ca", "codopant": "Dy", "share": 50}, "added_cations_1e14_per_cm2": {"Ca": 3.63, "Dy": 3.63}, "method": "Learned potentials made this structure. NEP89 quenched the two films, and PET-MAD relaxed them, and then, with every mass set to 25 u, melted the middle of the stack at 5000 K, held it at 3200 K for 4.5 ps, cooled it to 1400 K in 9 ps and then to 100 K, and relaxed it. r²SCAN in our DFT code at 500 eV (PAW, Γ point, dipole correction) then relaxed it for up to 12 steps, towards 0.12 eV/Å. Atoms tagged 0 stayed where the potentials put them, and those tagged 2 moved as one body. The undoped stacks' and crystalline oxides' values were calculated beforehand in our DFT code, with the same PAW files. A threshold shift is the vacuum step of a blank, which is the same stack with a layer of HfO₂, less this stack's. The learned potential is poor for open 4f shells, so it melted Y in place of Dy, and only the DFT relaxation tells the two apart. There Dy is trivalent, with its 4f electrons held in the core, so their levels are left out of the gap.", "check_against_measurements": "This method missed its check: for six elements, differences between mean shifts were 0.32 V off, where 0.25 was allowed and predicting no change gives 0.44. That supports a large change's direction, and not its size. The other quantities are unchecked. No measured shift was compared for Ca. Measured with Dy alone, in other stacks: about −0.25 V from a 1 nm cap, of which an unknown share reached the interface (Van Elshocht et al., Journal of Vacuum Science and Technology B 27, 209, 2009).", "limits": "There is no silicon channel, gate metal or fixed charge, and the layer was put at the interface by hand. The potentials have no explicit long-range electrostatics. PET-MAD's energies favour large dipoles more than r²SCAN's do, so it probably exaggerates differences between layers. The slab's free faces can set its gap. The melt's height is fixed by an assumed volume for each oxide, which the added thickness mostly repeats.", "note": "This is one small glass. Its step scatters from glass to glass by 0.6 to 1.2 V, depending on the layer, so only the mean of many is a prediction. A state's shares are as our DFT code divides it among the atoms, and another division would give other shares.", "caution": "Some of these results are doubtful; see the notes after them.", "zero_of_the_shifts": "The blank only adds HfO₂ to HfO₂, which should shift nothing, yet its vacuum step lies 0.26 ± 0.05 V from that of the stack with no layer, for an unknown cause. So the zero of these shifts is unsure by about that much, and those from the blank were mostly more negative than the measured ones.", "threshold_shift_of_all_cells_V": {"mean": -0.68, "standard_error": 0.082, "cells": 128, "mean_from_the_stack_with_no_layer": -0.415}, "r2SCAN": {"vacuum_step_hafnia_less_silica_eV": 0.726, "slab_gap_eV": 3.723, "highest_filled_state_shares": {"O": 0.95, "Si": 0.0, "Hf": 0.05, "Ca": 0.0, "Dy": 0.0}, "lowest_empty_state_shares": {"O": 0.63, "Si": 0.17, "Hf": 0.03, "Ca": 0.08, "Dy": 0.09}, "threshold_shift_V": -1.18, "largest_force_left_eV_per_angstrom": 0.112, "dopants": {"Ca": {"effective_coordination_number": 5.15, "oxygen_bond_angstrom": 2.335, "share_of_its_oxygens_on_Si": 0.5, "share_of_its_oxygens_on_Hf": 0.5}, "Dy": {"effective_coordination_number": 5.73, "oxygen_bond_angstrom": 2.293, "share_of_its_oxygens_on_Si": 0.45, "share_of_its_oxygens_on_Hf": 0.6}}, "Si_O_Si_bridges": 43, "oxygens_on_one_Si": 10, "O_O_bonds": 0}, "structure_from_the_learned_potentials": {"cell_angstrom": [10.5, 10.5, 29.0], "elements": "O O Si Si Si O O O Si O O Si O O Si O Si O Si Si O O O O O Si O Si O O O O Si O Si Si O O Si O O O O Si O O O O O O Si O O Si O O O O O O Si O Si O Si Si O O O Si Si O O O O O O O Hf O O Hf O Hf O Hf Hf O Hf O Hf Hf O O Hf O O O Hf O O O O O O Hf O O Hf O O Hf O O Hf O Hf O Hf O Hf Hf Hf O Hf O Hf O O O Hf O O O O O O O O O Hf O O Hf O Ca Dy O O O O O Ca Dy Ca Ca O O Dy O Dy O", "tags": "111000111001100110111010000111100000001000100111101011110011111010111000221111211121221112211211222122211221112111112111122122111212121122111112111111111111111111", "positions_angstrom": [[7.583, 10.453, 11.145], [10.469, 9.964, 11.669], [2.635, 7.377, 10.394], [5.177, 0.056, 6.91], [10.236, 8.836, 7.296], [8.065, 0.122, 8.61], [5.459, 1.375, 11.844], [3.414, 0.061, 10.0], [9.922, 0.92, 12.107], [1.141, 4.42, 7.69], [4.697, 5.555, 5.73], [9.527, 5.563, 12.798], [8.937, 0.874, 13.382], [2.021, 5.082, 5.325], [1.091, 3.98, 6.124], [1.677, 8.673, 10.678], [6.113, 10.369, 11.818], [6.965, 6.523, 6.873], [0.114, 8.952, 10.407], [4.638, 3.987, 9.257], [1.477, 6.497, 9.568], [5.476, 10.496, 8.473], [7.855, 6.88, 9.233], [4.266, 1.364, 6.511], [8.49, 2.088, 6.881], [3.159, 6.142, 5.856], [2.283, 10.496, 5.54], [8.079, 0.976, 9.988], [2.993, 6.766, 11.826], [2.233, 2.145, 10.709], [6.013, 7.201, 14.164], [9.384, 10.019, 6.5], [2.674, 8.983, 6.054], [4.204, 9.258, 6.631], [2.622, 1.268, 6.524], [8.585, 3.684, 6.537], [8.774, 4.814, 7.717], [2.877, 6.382, 7.443], [2.971, 1.482, 9.437], [6.706, 0.15, 6.304], [2.934, 7.616, 5.172], [1.292, 8.655, 6.885], [2.921, 0.48, 12.914], [8.154, 0.487, 7.032], [1.854, 2.555, 5.945], [9.639, 7.792, 10.849], [3.231, 4.754, 9.403], [7.09, 2.262, 9.99], [5.383, 3.982, 10.747], [9.471, 7.399, 7.104], [6.293, 2.722, 11.342], [7.084, 4.106, 5.946], [7.197, 7.636, 11.906], [2.23, 1.832, 12.33], [9.464, 1.523, 10.64], [6.135, 9.724, 13.292], [10.009, 3.853, 5.691], [5.543, 4.683, 8.094], [5.389, 9.301, 10.876], [8.543, 5.594, 11.426], [8.257, 7.046, 10.787], [8.357, 8.655, 14.156], [4.54, 9.527, 9.546], [2.164, 1.002, 8.083], [6.966, 8.288, 13.472], [2.068, 5.464, 8.506], [0.656, 1.761, 12.706], [4.199, 2.452, 8.982], [7.052, 3.242, 12.641], [8.352, 6.4, 7.736], [6.032, 5.204, 6.62], [10.206, 9.215, 8.877], [9.434, 3.315, 22.184], [1.928, 10.176, 21.565], [2.023, 3.509, 17.993], [7.067, 2.478, 18.539], [7.726, 4.562, 20.27], [2.372, 1.587, 16.031], [3.37, 8.576, 22.013], [2.159, 10.154, 18.401], [0.586, 4.16, 15.18], [8.54, 1.657, 17.5], [10.012, 8.66, 23.828], [6.02, 3.638, 20.661], [1.959, 1.581, 23.49], [3.14, 1.54, 21.827], [1.559, 8.183, 16.28], [5.094, 5.618, 20.832], [5.99, 3.497, 17.126], [4.188, 3.358, 21.98], [8.745, 1.397, 21.979], [0.707, 0.06, 19.825], [7.72, 3.176, 16.102], [6.869, 4.732, 22.724], [6.092, 10.2, 20.74], [9.841, 1.558, 15.757], [9.825, 7.01, 21.942], [7.271, 7.723, 23.755], [5.996, 6.596, 22.803], [10.155, 1.809, 20.413], [9.939, 10.151, 21.688], [1.563, 3.532, 21.69], [2.039, 8.628, 23.644], [6.78, 1.898, 21.249], [4.424, 6.865, 18.257], [0.685, 6.902, 23.403], [1.782, 6.791, 21.705], [4.642, 3.459, 18.954], [3.891, 8.932, 18.564], [8.03, 10.294, 16.726], [1.951, 5.007, 23.713], [0.85, 2.775, 16.434], [6.428, 5.276, 18.029], [2.908, 3.06, 13.205], [6.298, 6.79, 19.44], [7.476, 6.964, 21.285], [8.778, 5.219, 21.944], [5.872, 8.729, 19.037], [0.808, 3.41, 19.752], [8.402, 5.304, 13.943], [1.06, 6.877, 19.762], [3.082, 5.152, 22.004], [0.57, 3.364, 23.384], [5.024, 1.84, 16.456], [8.441, 8.519, 22.35], [9.954, 1.399, 23.672], [9.462, 9.943, 15.194], [8.116, 7.194, 18.574], [10.022, 8.52, 16.661], [7.438, 10.313, 22.348], [3.512, 5.073, 18.252], [9.975, 5.19, 23.725], [0.009, 8.572, 19.495], [5.455, 8.367, 21.566], [7.915, 9.986, 19.863], [2.893, 8.131, 20.096], [4.0, 6.743, 23.065], [4.366, 0.0, 22.251], [0.169, 6.672, 13.052], [4.558, 0.29, 19.475], [8.792, 9.042, 18.302], [2.185, 1.76, 19.995], [3.488, 8.812, 16.575], [0.746, 10.249, 23.278], [10.365, 4.188, 12.671], [6.476, 5.436, 12.778], [1.736, 5.178, 13.532], [1.724, 6.708, 17.858], [0.898, 9.512, 14.828], [2.432, 5.109, 19.991], [10.311, 5.232, 19.958], [2.308, 6.964, 14.895], [1.844, 8.641, 13.032], [3.444, 1.59, 18.094], [8.677, 5.026, 18.238], [4.563, 6.916, 15.822], [9.956, 0.386, 18.28], [3.816, 8.047, 9.41], [3.914, 1.547, 14.615], [4.282, 4.648, 16.407], [8.946, 3.109, 14.172], [9.996, 3.124, 18.01]]}, "structure_after_r2SCAN": {"cell_angstrom": [10.5, 10.5, 29.0], "elements": "O O Si Si Si O O O Si O O Si O O Si O Si O Si Si O O O O O Si O Si O O O O Si O Si Si O O Si O O O O Si O O O O O O Si O O Si O O O O O O Si O Si O Si Si O O O Si Si O O O O O O O Hf O O Hf O Hf O Hf Hf O Hf O Hf Hf O O Hf O O O Hf O O O O O O Hf O O Hf O O Hf O O Hf O Hf O Hf O Hf Hf Hf O Hf O Hf O O O Hf O O O O O O O O O Hf O O Hf O Ca Dy O O O O O Ca Dy Ca Ca O O Dy O Dy O", "tags": "111000111001100110111010000111100000001000100111101011110011111010111000221111211121221112211211222122211221112111112111122122111212121122111112111111111111111111", "positions_angstrom": [[7.601, 10.489, 11.106], [10.605, 10.104, 11.581], [2.67, 7.384, 10.38], [5.177, 0.056, 6.91], [10.236, 8.836, 7.296], [8.065, 0.122, 8.61], [5.519, 1.443, 11.879], [3.412, 0.093, 9.995], [9.97, 1.012, 12.027], [1.141, 4.42, 7.69], [4.697, 5.555, 5.73], [9.677, 5.662, 12.793], [8.956, 0.943, 13.259], [2.021, 5.082, 5.325], [1.091, 3.98, 6.124], [1.724, 8.682, 10.657], [6.154, 10.428, 11.821], [6.965, 6.523, 6.873], [0.175, 9.01, 10.401], [4.641, 3.989, 9.259], [1.495, 6.514, 9.555], [5.476, 10.496, 8.473], [7.917, 6.895, 9.227], [4.266, 1.364, 6.511], [8.49, 2.088, 6.881], [3.159, 6.142, 5.856], [2.283, 10.496, 5.54], [8.096, 1.013, 9.962], [3.059, 6.772, 11.792], [2.192, 2.211, 10.642], [6.227, 7.244, 14.089], [9.384, 10.019, 6.5], [2.674, 8.983, 6.054], [4.204, 9.258, 6.631], [2.622, 1.268, 6.524], [8.585, 3.684, 6.537], [8.774, 4.814, 7.717], [2.877, 6.382, 7.443], [2.968, 1.507, 9.428], [6.706, 0.15, 6.304], [2.934, 7.616, 5.172], [1.292, 8.655, 6.885], [2.942, 0.608, 12.809], [8.154, 0.487, 7.032], [1.854, 2.555, 5.945], [9.675, 7.907, 10.898], [3.234, 4.751, 9.383], [7.091, 2.284, 9.948], [5.399, 4.001, 10.728], [9.471, 7.399, 7.104], [6.347, 2.776, 11.322], [7.084, 4.106, 5.946], [7.232, 7.708, 11.817], [2.228, 1.962, 12.276], [9.489, 1.586, 10.554], [6.228, 9.773, 13.281], [10.009, 3.853, 5.691], [5.543, 4.683, 8.094], [5.367, 9.374, 10.915], [8.67, 5.677, 11.427], [8.334, 7.107, 10.773], [8.534, 8.737, 13.983], [4.544, 9.557, 9.566], [2.164, 1.002, 8.083], [7.114, 8.364, 13.391], [2.068, 5.464, 8.506], [0.656, 1.891, 12.67], [4.21, 2.456, 8.962], [7.159, 3.31, 12.577], [8.352, 6.4, 7.736], [6.032, 5.204, 6.62], [10.206, 9.215, 8.877], [9.696, 3.346, 21.884], [2.19, 10.207, 21.265], [2.187, 3.521, 17.743], [7.119, 2.65, 18.455], [7.881, 4.77, 19.882], [2.577, 1.623, 15.824], [3.632, 8.607, 21.714], [2.359, 10.014, 18.007], [0.674, 4.165, 15.138], [8.632, 1.631, 17.552], [10.274, 8.69, 23.529], [6.272, 3.669, 20.347], [2.22, 1.612, 23.19], [3.401, 1.57, 21.527], [1.801, 8.526, 16.268], [5.376, 5.658, 20.582], [6.168, 3.633, 16.911], [4.45, 3.389, 21.68], [9.007, 1.427, 21.68], [0.957, 0.072, 19.538], [7.938, 3.162, 16.042], [7.131, 4.763, 22.425], [6.348, 10.285, 20.479], [9.937, 1.565, 15.598], [10.087, 7.04, 21.643], [7.533, 7.753, 23.455], [6.258, 6.627, 22.504], [10.424, 1.813, 20.143], [10.201, 10.182, 21.389], [1.825, 3.562, 21.391], [2.301, 8.658, 23.344], [7.036, 1.99, 21.081], [4.709, 6.869, 18.06], [0.947, 6.933, 23.104], [2.044, 6.822, 21.405], [4.803, 3.645, 18.62], [4.279, 8.932, 18.338], [8.16, 10.333, 16.56], [2.213, 5.037, 23.413], [0.963, 2.682, 16.282], [6.777, 5.454, 17.515], [2.956, 3.192, 13.091], [6.632, 6.71, 19.153], [7.75, 7.04, 21.004], [9.04, 5.25, 21.645], [6.339, 8.753, 18.813], [1.022, 3.44, 19.499], [8.558, 5.352, 13.93], [1.239, 6.928, 19.543], [3.344, 5.183, 21.705], [0.832, 3.395, 23.085], [5.237, 1.948, 16.198], [8.703, 8.55, 22.05], [10.216, 1.43, 23.372], [9.599, 10.032, 15.091], [8.488, 7.213, 18.386], [10.192, 8.6, 16.511], [7.7, 10.343, 22.048], [3.552, 5.186, 17.902], [10.237, 5.221, 23.425], [0.182, 8.626, 19.292], [5.717, 8.398, 21.267], [8.122, 10.6, 19.341], [3.135, 8.197, 19.804], [4.262, 6.773, 22.765], [4.628, 0.031, 21.952], [0.286, 6.799, 13.061], [4.808, 0.302, 19.185], [8.939, 9.099, 18.098], [2.437, 1.75, 19.676], [3.902, 8.936, 16.376], [1.008, 10.28, 22.978], [10.558, 4.331, 12.62], [6.647, 5.492, 12.763], [1.865, 5.331, 13.589], [1.937, 6.775, 17.63], [1.084, 9.706, 14.767], [2.65, 5.173, 19.706], [10.53, 5.254, 19.699], [2.472, 7.209, 14.835], [1.975, 8.73, 13.019], [3.693, 1.631, 17.807], [8.99, 5.116, 17.775], [4.756, 7.004, 15.651], [10.286, 0.408, 17.95], [3.85, 8.071, 9.396], [4.102, 1.697, 14.393], [4.427, 4.74, 16.1], [9.109, 3.138, 14.104], [10.141, 3.109, 17.856]]}, "notes_on_the_results": {"known_limit": "Where our DFT code holds a lanthanide's 4f shell in the core, it uses pslibrary's PAW files with an added f projector. That projector was set by agreement with VASP, so a repeat in VASP isn't wholly independent. "}, "run_times": ["melt and quench of 2 cells with the learned potential PET-MAD, 64 runs (162 atoms): 2,986 to 5,353 s each on 4 vCPUs (AMD EPYC, Intel Xeon).", "r²SCAN relaxation in our DFT code, 128 runs (162 atoms): 137 to 1,012 s each on 16 vCPUs (AMD EPYC, Intel Xeon).", "HSE06 single point in our DFT code, 4 runs (162 atoms): 480 to 729 s each on 16 vCPUs (AMD EPYC)."]}